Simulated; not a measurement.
{"material": "RuGa on AlN(000-1)", "family": "contacts to nitride semiconductors", "design": {"semiconductor": "AlN", "face": "(000-1)", "contact": "RuGa"}, "name": "RuGa on AlN(000-1)", "semiconductor": "AlN", "semiconductor_face": "(000-1)", "contact": "RuGa", "contact_structure": "relaxed from COD 1523920", "contact_space_group": "Pm-3m", "spin": "none, so any magnetic order is left out", "terminating_element": null, "segregated_element": null, "method": "Periodic cells of alternating semiconductor and contact, each with two interfaces and its own orientation of the contact, which takes the strain. The learned potential PET-MAD chose each cell's endings and arrangement. Our DFT code then relaxed all but the semiconductor's middle in r²SCAN (PAW, 480 eV). A barrier joins r²SCAN's Fermi level to the bulk's HSE06 band edges through the electrostatic potential in that middle, with spin–orbit coupling in the valence edge. It is the named face's, and the interface energy is the mean of that face's and the opposite one's. The interface energy is against the bulk semiconductor and the strained contact, whose strain energy is the learned potential's, at the chemical potentials given, which are in the middle of any range that is left free, and against the pure element for any added atoms. That with no reservoir has each cell at the potentials that favour it least, of those that the two crystals allow. A relaxation has settled once its forces are under 0.12 eV/Å and the next step promises under 0.03 eV, or once they are under 0.35 eV/Å and two steps have gained under 0.03 eV.", "check_against_measurements": {"summary": "This method failed its comparison with measurements on such contacts. Against published electron barriers of 13 contacts on GaN and AlN, it was 1.16 eV off (root mean square), though studies of n-type and p-type layers differ by more than that among themselves. Within one study, the difference between two contacts was 1.00 eV off, which is worse than the 0.42 eV of predicting none. AlGaN₂, BN, most compounds and interface energies are unchecked. That comparison came before the search was made to favour stoichiometric faces, and a rerun of most of its cases was still worse than predicting none. The calculated gaps of GaN and AlN are 3.15 and 5.61 eV, against a measured 3.43 (Liu et al., MRS Proceedings) and 6.02 (Physical Review B 82, 075208, 2010). So these values are this method's, and aren't known to be a real contact's.", "properties": {}}, "notes": ["with one cell, the barrier is that of the arrangement found, and another search could give a different one", "on this polar face the barrier is rough, as the potential's slope in the semiconductor's middle is followed in a straight line to the face", "every interface is clean and at 0 K; the search lets the outer 3 to 4 Å of each crystal mix, which for a reactive metal can take up most or all of the contact, as that may be only 11 Å thick", "the search is short and can miss the lowest arrangement, and the barriers have no image lowering or band bending", "the k-mesh is shifted to leave out the zone's centre, so states at a band's very edge aren't sampled; a negative barrier means that the Fermi level lies in the band, and its size is rough", "VASP supplied the band edges' small steps from the k-mesh to the true extrema, and the spin–orbit shift", "in choosing the cells, any more or less N than a stoichiometric face has was priced at whichever end of the semiconductor's range of chemical potentials favours it least", "the search could add or remove outer atoms, so the element that meets the contact needn't be the one that usually ends this face"], "electron_barrier_eV": 3.09, "hole_barrier_eV": 2.51, "hse06_band_gap_eV": 5.61, "interface_energy_J_per_m2": 2.23, "interface_energy_with_no_reservoir_J_per_m2": 2.54, "values_are": "means over the cells", "cells_without_a_result": 0, "barrier_standard_error_eV": 0.27, "barrier_standard_error_is": "from the 0.27 eV by which such a contact's cells usually scatter", "chemical_potentials_against_the_elements_eV": {"Al": -1.63, "N": -1.63, "Ru": -0.32, "Ga": -0.32}, "cells": [{"contact_face": "(111)", "contact_strains_percent": [-3.1, -3.1], "area_angstrom2": 58.5, "formula": "Al63Ga34N63Ru27", "electron_barrier_eV": 3.09, "hole_barrier_eV": 2.51, "interface_energy_J_per_m2": 2.23, "rough_electron_barrier_at_the_opposite_face_eV": 2.62, "k_mesh": [4, 4, 1], "largest_force_eV_per_angstrom": 0.079, "relaxation_settled": true, "thickest_mixed_layer_angstrom": 0.0, "contact_atoms": 61, "contact_atoms_over_3.6_angstrom_from_the_semiconductors": 47, "structure_from_the_learned_potential": {"lattice_angstrom": [[6.212, 5.38, 0.0], [-7.765, 2.69, 0.0], [-3.96, 0.712, 37.592]], "species": ["Ru", "Ru", "Ru", "Ru", "Ga", "Ga", "Ga", "Ga", "Ru", "Ru", "Ru", "Ga", "Ga", "Ga", "Ga", "Al", "Al", "Al", "Al", "Al", "Al", "Al", "N", "N", "N", "N", "N", "N", "N", "Al", "Al", "Al", "Al", "Al", "Al", "Al", "N", "N", "N", "N", "N", "N", "N", "Al", "Al", "Al", "Al", "Al", "Al", "Al", "N", "N", "N", "N", "N", "N", "N", "Al", "Al", "Al", "Al", "Al", "Al", "Al", "N", "N", "N", "N", "N", "N", "N", "Al", "Al", "Al", "Al", "Al", "Al", "Al", "N", "N", "N", "N", "N", "N", "N", "Al", "Al", "Al", "Al", "Al", "Al", "Al", "N", "N", "N", "N", "N", "N", "N", "Al", "Al", "Al", "Al", "Al", "Al", "Al", "N", "N", "N", "N", "N", "N", "N", "Al", "Al", "Al", "Al", "Al", "Al", "Al", "N", "N", "N", "N", "N", "N", "N", "Al", "Al", "Al", "Al", "Al", "Al", "Al", "N", "N", "N", "N", "N", "N", "N", "Ga", "Ga", "Ga", "Ga", "Ga", "Ga", "Ru", "Ru", "Ru", "Ru", "Ga", "Ga", "Ga", "Ga", "Ru", "Ru", "Ru", "Ru", "Ga", "Ga", "Ga", "Ga", "Ru", "Ru", "Ru", "Ru", "Ga", "Ga", "Ga", "Ga", "Ru", "Ru", "Ru", "Ru", "Ga", "Ga", "Ga", "Ga", "Ru", "Ru", "Ru", "Ru", "Ga", "Ga", "Ga", "Ga"], "cartesian_positions_angstrom": [[0.092, 6.107, -15.037], [-3.007, 3.428, -15.008], [0.872, 2.087, -15.014], [3.975, 4.776, -15.008], [2.43, 6.564, -14.166], [-4.563, 5.229, -14.162], [-0.683, 3.87, -14.159], [-1.463, 7.92, -14.134], [-5.326, 2.953, -13.12], [-2.255, 5.683, -13.059], [-1.439, 1.664, -13.004], [0.183, 6.03, -12.595], [0.939, 2.221, -12.554], [3.851, 4.747, -12.554], [-3.031, 3.447, -12.446], [-4.719, 2.694, -10.424], [-3.056, 5.411, -10.417], [-1.518, 2.618, -10.383], [-0.009, 0.017, -10.125], [3.126, 5.393, -10.166], [-0.025, 5.378, -10.154], [1.56, 2.685, -10.138], [-3.103, 3.578, -9.779], [1.558, 6.293, -9.687], [3.137, 3.569, -9.676], [-0.025, 3.578, -9.664], [-1.568, 6.298, -9.634], [-6.212, 3.568, -9.626], [-1.541, 0.901, -9.595], [-3.107, 3.585, -7.825], [1.558, 6.293, -7.751], [3.123, 3.575, -7.745], [-0.018, 3.582, -7.738], [-1.569, 6.275, -7.714], [-6.199, 3.573, -7.711], [-1.552, 0.911, -7.693], [0.004, 5.383, -7.192], [1.552, 2.692, -7.191], [-3.108, 5.36, -7.179], [3.101, 5.372, -7.183], [-4.64, 2.693, -7.179], [-1.568, 2.705, -7.171], [-7.762, 2.689, -7.155], [-4.648, 2.691, -5.267], [-3.108, 5.368, -5.266], [-1.56, 2.698, -5.262], [0.003, 5.38, -5.268], [0.002, -0.001, -5.247], [1.554, 2.692, -5.266], [3.103, 5.377, -5.263], [-6.206, 3.587, -4.692], [3.107, 3.584, -4.692], [-3.107, 3.586, -4.677], [-1.554, 6.27, -4.692], [-1.556, 0.899, -4.692], [0.001, 3.587, -4.693], [1.552, 6.276, -4.691], [-6.212, 3.586, -2.781], [3.106, 3.586, -2.781], [-3.106, 3.586, -2.781], [-1.553, 6.276, -2.781], [-1.553, 0.897, -2.781], [0.0, 3.586, -2.781], [1.553, 6.276, -2.781], [-4.659, 2.69, -2.193], [-3.106, 5.38, -2.193], [-1.553, 2.69, -2.193], [0.0, 5.38, -2.193], [0.0, 0.0, -2.193], [1.553, 2.69, -2.193], [3.106, 5.38, -2.193], [-4.659, 2.69, -0.294], [-3.106, 5.38, -0.294], [-1.553, 2.69, -0.294], [0.0, 5.38, -0.294], [0.0, 0.0, -0.294], [1.553, 2.69, -0.294], [3.106, 5.38, -0.294], [-6.212, 3.586, 0.294], [3.106, 3.586, 0.294], [-3.106, 3.586, 0.294], [-1.553, 6.276, 0.294], [-1.553, 0.897, 0.294], [0.0, 3.586, 0.294], [1.553, 6.276, 0.294], [-6.212, 3.586, 2.193], [3.106, 3.586, 2.193], [-3.106, 3.586, 2.193], [-1.553, 6.276, 2.193], [-1.553, 0.897, 2.193], [0.0, 3.586, 2.193], [1.553, 6.276, 2.193], [-4.659, 2.69, 2.781], [-3.106, 5.38, 2.781], [-1.553, 2.69, 2.781], [0.0, 5.38, 2.781], [0.0, 0.0, 2.781], [1.553, 2.69, 2.781], [3.106, 5.38, 2.781], [-4.66, 2.687, 4.682], [-3.103, 5.378, 4.681], [-1.554, 2.691, 4.674], [0.001, 5.378, 4.676], [0.002, 0.001, 4.677], [1.554, 2.693, 4.682], [3.107, 5.377, 4.674], [-6.213, 3.59, 5.277], [3.11, 3.587, 5.279], [-3.106, 3.582, 5.279], [-1.549, 6.277, 5.274], [-1.555, 0.898, 5.265], [-0.005, 3.587, 5.278], [1.555, 6.269, 5.278], [-1.556, 0.9, 7.153], [-1.543, 6.279, 7.167], [-6.22, 3.598, 7.173], [1.555, 6.261, 7.173], [-3.108, 3.571, 7.175], [-0.012, 3.591, 7.174], [3.119, 3.591, 7.175], [-4.676, 2.674, 7.758], [-0.013, 0.007, 7.758], [1.552, 2.714, 7.763], [-3.087, 5.368, 7.762], [0.0, 5.379, 7.791], [-1.555, 2.677, 7.788], [3.122, 5.382, 7.79], [-4.701, 2.646, 9.637], [1.536, 2.748, 9.646], [-3.049, 5.36, 9.643], [-0.038, 0.032, 9.645], [-0.003, 5.376, 9.697], [-1.564, 2.645, 9.696], [3.166, 5.386, 9.694], [-6.231, 3.638, 10.158], [-3.156, 3.542, 10.198], [3.162, 3.562, 10.206], [-1.524, 6.325, 10.262], [1.581, 6.222, 10.275], [-0.053, 3.596, 10.288], [-1.538, 0.896, 10.378], [1.223, 1.126, 12.044], [-3.436, 3.366, 12.094], [3.416, 3.432, 12.107], [1.788, 5.943, 12.241], [-1.524, 6.784, 12.241], [-0.465, 3.451, 12.296], [-1.31, 0.96, 12.691], [-2.398, 4.961, 13.625], [-5.349, 2.371, 13.628], [1.614, 3.77, 13.675], [-0.037, 5.514, 14.41], [3.979, 4.271, 14.475], [0.746, 1.461, 14.51], [-3.007, 2.647, 14.521], [-0.758, 3.24, 15.281], [-1.523, 7.31, 15.313], [2.334, 5.896, 15.361], [-4.628, 4.607, 15.364], [-1.533, 1.008, 16.272], [-5.407, 2.365, 16.29], [1.568, 3.663, 16.322], [-2.306, 5.044, 16.281], [0.022, 5.486, 17.126], [3.907, 4.149, 17.158], [-3.081, 2.793, 17.158], [0.784, 1.443, 17.173], [2.349, 5.933, 18.058], [-1.533, 7.274, 18.045], [-0.755, 3.246, 18.042], [-4.642, 4.59, 18.052], [-2.308, 5.036, 18.934], [1.57, 3.693, 18.959], [-5.417, 2.345, 18.949], [-1.533, 1.004, 18.966], [0.013, 5.484, 19.832], [3.905, 4.136, 19.836], [-3.088, 2.8, 19.842], [0.796, 1.45, 19.859], [-4.643, 4.587, 20.765], [-0.76, 3.244, 20.769], [-1.53, 7.279, 20.766], [2.343, 5.933, 20.76], [-2.311, 5.036, 21.622], [1.567, 3.69, 21.655], [-5.418, 2.348, 21.654], [-1.535, 1.002, 21.65]]}, "structure_relaxed_in_r2scan": {"lattice_angstrom": [[6.212, 5.38, 0.0], [-7.765, 2.69, 0.0], [-3.899, 0.854, 37.555]], "species": ["Ru", "Ru", "Ru", "Ru", "Ga", "Ga", "Ga", "Ga", "Ru", "Ru", "Ru", "Ga", "Ga", "Ga", "Ga", "Al", "Al", "Al", "Al", "Al", "Al", "Al", "N", "N", "N", "N", "N", "N", "N", "Al", "Al", "Al", "Al", "Al", "Al", "Al", "N", "N", "N", "N", "N", "N", "N", "Al", "Al", "Al", "Al", "Al", "Al", "Al", "N", "N", "N", "N", "N", "N", "N", "Al", "Al", "Al", "Al", "Al", "Al", "Al", "N", "N", "N", "N", "N", "N", "N", "Al", "Al", "Al", "Al", "Al", "Al", "Al", "N", "N", "N", "N", "N", "N", "N", "Al", "Al", "Al", "Al", "Al", "Al", "Al", "N", "N", "N", "N", "N", "N", "N", "Al", "Al", "Al", "Al", "Al", "Al", "Al", "N", "N", "N", "N", "N", "N", "N", "Al", "Al", "Al", "Al", "Al", "Al", "Al", "N", "N", "N", "N", "N", "N", "N", "Al", "Al", "Al", "Al", "Al", "Al", "Al", "N", "N", "N", "N", "N", "N", "N", "Ga", "Ga", "Ga", "Ga", "Ga", "Ga", "Ru", "Ru", "Ru", "Ru", "Ga", "Ga", "Ga", "Ga", "Ru", "Ru", "Ru", "Ru", "Ga", "Ga", "Ga", "Ga", "Ru", "Ru", "Ru", "Ru", "Ga", "Ga", "Ga", "Ga", "Ru", "Ru", "Ru", "Ru", "Ga", "Ga", "Ga", "Ga", "Ru", "Ru", "Ru", "Ru", "Ga", "Ga", "Ga", "Ga"], "cartesian_positions_angstrom": [[0.088, 6.054, -15.076], [-3.006, 3.373, -14.99], [0.887, 2.03, -15.046], [3.968, 4.737, -15.031], [2.436, 6.509, -14.133], [-4.549, 5.194, -14.15], [-0.671, 3.816, -14.174], [-1.463, 7.863, -14.215], [-5.364, 2.924, -13.126], [-2.202, 5.66, -13.022], [-1.38, 1.57, -12.964], [0.267, 5.937, -12.633], [0.979, 2.305, -12.589], [3.818, 4.673, -12.568], [-3.021, 3.388, -12.469], [-4.71, 2.701, -10.421], [-3.051, 5.399, -10.416], [-1.524, 2.621, -10.369], [-0.024, 0.03, -10.217], [3.129, 5.388, -10.183], [-0.027, 5.387, -10.184], [1.55, 2.702, -10.179], [-3.104, 3.58, -9.739], [1.563, 6.29, -9.687], [3.133, 3.565, -9.674], [-0.029, 3.592, -9.657], [-1.56, 6.316, -9.643], [-6.226, 3.58, -9.652], [-1.547, 0.894, -9.587], [-3.106, 3.587, -7.821], [1.558, 6.293, -7.769], [3.122, 3.575, -7.762], [-0.019, 3.588, -7.752], [-1.567, 6.287, -7.744], [-6.208, 3.576, -7.749], [-1.548, 0.908, -7.709], [0.002, 5.389, -7.185], [1.551, 2.692, -7.187], [-3.103, 5.368, -7.172], [3.1, 5.374, -7.175], [-4.649, 2.697, -7.176], [-1.566, 2.703, -7.161], [-7.761, 2.693, -7.146], [-4.653, 2.694, -5.274], [-3.107, 5.374, -5.272], [-1.56, 2.699, -5.265], [0.001, 5.384, -5.275], [0.003, 0.001, -5.255], [1.553, 2.691, -5.276], [3.102, 5.378, -5.269], [-6.208, 3.59, -4.682], [3.106, 3.586, -4.685], [-3.108, 3.588, -4.674], [-1.554, 6.274, -4.682], [-1.556, 0.899, -4.684], [0.002, 3.59, -4.686], [1.552, 6.279, -4.684], [-6.212, 3.586, -2.781], [3.106, 3.586, -2.781], [-3.106, 3.586, -2.781], [-1.553, 6.276, -2.781], [-1.553, 0.897, -2.781], [0.0, 3.586, -2.781], [1.553, 6.276, -2.781], [-4.659, 2.69, -2.193], [-3.106, 5.38, -2.193], [-1.553, 2.69, -2.193], [0.0, 5.38, -2.193], [0.0, 0.0, -2.193], [1.553, 2.69, -2.193], [3.106, 5.38, -2.193], [-4.659, 2.69, -0.294], [-3.106, 5.38, -0.294], [-1.553, 2.69, -0.294], [0.0, 5.38, -0.294], [0.0, 0.0, -0.294], [1.553, 2.69, -0.294], [3.106, 5.38, -0.294], [-6.212, 3.586, 0.294], [3.106, 3.586, 0.294], [-3.106, 3.586, 0.294], [-1.553, 6.276, 0.294], [-1.553, 0.897, 0.294], [0.0, 3.586, 0.294], [1.553, 6.276, 0.294], [-6.212, 3.586, 2.193], [3.106, 3.586, 2.193], [-3.106, 3.586, 2.193], [-1.553, 6.276, 2.193], [-1.553, 0.897, 2.193], [0.0, 3.586, 2.193], [1.553, 6.276, 2.193], [-4.659, 2.69, 2.781], [-3.106, 5.38, 2.781], [-1.553, 2.69, 2.781], [0.0, 5.38, 2.781], [0.0, 0.0, 2.781], [1.553, 2.69, 2.781], [3.106, 5.38, 2.781], [-4.662, 2.68, 4.687], [-3.106, 5.37, 4.686], [-1.558, 2.684, 4.681], [-0.002, 5.372, 4.681], [-0.002, -0.006, 4.683], [1.551, 2.685, 4.685], [3.102, 5.37, 4.679], [-6.215, 3.582, 5.269], [3.107, 3.579, 5.271], [-3.11, 3.575, 5.273], [-1.552, 6.268, 5.266], [-1.56, 0.889, 5.256], [-0.006, 3.58, 5.268], [1.551, 6.262, 5.273], [-1.566, 0.884, 7.15], [-1.549, 6.261, 7.168], [-6.222, 3.583, 7.173], [1.548, 6.249, 7.179], [-3.113, 3.559, 7.18], [-0.011, 3.58, 7.171], [3.113, 3.576, 7.176], [-4.681, 2.662, 7.751], [-0.02, -0.008, 7.725], [1.548, 2.697, 7.75], [-3.096, 5.356, 7.75], [-0.005, 5.365, 7.78], [-1.554, 2.663, 7.754], [3.112, 5.365, 7.776], [-4.702, 2.639, 9.65], [1.528, 2.725, 9.65], [-3.065, 5.339, 9.646], [-0.049, 0.012, 9.615], [-0.006, 5.362, 9.703], [-1.556, 2.634, 9.667], [3.141, 5.358, 9.696], [-6.25, 3.612, 10.134], [-3.139, 3.522, 10.157], [3.145, 3.532, 10.208], [-1.538, 6.311, 10.22], [1.57, 6.215, 10.266], [-0.049, 3.58, 10.269], [-1.555, 0.88, 10.313], [1.136, 0.991, 12.021], [-3.151, 3.215, 12.069], [3.367, 3.32, 12.127], [1.849, 6.042, 12.247], [-1.636, 6.745, 12.185], [-0.364, 3.429, 12.309], [-1.422, 1.017, 12.626], [-2.484, 4.998, 13.619], [-5.277, 2.511, 13.662], [1.658, 3.901, 13.749], [-0.09, 5.63, 14.273], [4.022, 4.338, 14.494], [0.844, 1.57, 14.502], [-3.021, 2.758, 14.641], [-0.716, 3.317, 15.197], [-1.488, 7.439, 15.286], [2.306, 5.951, 15.304], [-4.598, 4.727, 15.45], [-1.53, 1.098, 16.244], [-5.356, 2.467, 16.306], [1.584, 3.75, 16.377], [-2.247, 5.132, 16.253], [0.063, 5.591, 17.062], [3.964, 4.242, 17.142], [-3.008, 2.882, 17.186], [0.781, 1.518, 17.156], [2.393, 6.014, 18.01], [-1.494, 7.368, 18.045], [-0.689, 3.353, 18.036], [-4.622, 4.673, 18.057], [-2.266, 5.131, 18.866], [1.614, 3.789, 18.971], [-5.383, 2.417, 18.917], [-1.488, 1.114, 18.966], [0.042, 5.571, 19.786], [3.974, 4.228, 19.803], [-3.042, 2.909, 19.829], [0.856, 1.527, 19.836], [-4.594, 4.686, 20.741], [-0.686, 3.331, 20.761], [-1.464, 7.367, 20.783], [2.394, 6.023, 20.653], [-2.253, 5.117, 21.549], [1.629, 3.788, 21.648], [-5.342, 2.446, 21.62], [-1.479, 1.087, 21.629]]}}], "notes_on_the_results": {"notes": ["the search could add or remove atoms at the chemical potentials given, as if from a reservoir, and the interface energy includes what that gained; had the two crystals been their only source, with pure elements left over, the same cells would give 2.54 J/m², or less if those elements reacted in turn"]}, "run_times": ["structure search with the learned potential PET-MAD (187 atoms): 828 s on 16 vCPUs (AMD EPYC).", "r²SCAN relaxation in our DFT code (187 atoms): 309 s on 16 vCPUs (AMD EPYC).", "r²SCAN single point in our DFT code (187 atoms): 752 s on 16 vCPUs (AMD EPYC)."]}